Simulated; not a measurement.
{"subject": "Diffusion of In along the coincidence interface of Ir(111) with O-terminated α-quartz SiO2(0001)", "series": ["Solutes and the host's own atoms diffusing along the coincidence interface of Ir(111) with O-terminated α-quartz SiO2(0001), in which the moving element changes", "Diffusion of In along interfaces of Ir (fcc), in which the liner or cap changes"], "method": "Plane-wave PAW r²SCAN, at a cutoff of 570 eV, with no spin–orbit coupling, zero-point energy, tunnelling or entropy. The periodic cell has 146 sites and one defect, 9.8 Å from its images. Its size is fixed, as are the atoms at its second interface, 12.7 Å away through the Ir and 11.2 Å on the other side. The perfect crystal's cell has 108 sites, and meshes that are about as dense. A learned potential proposed the defect's forms and the hops between them, some of several atoms at once, from 4.5 Å into the Ir, where heights are negative, to 1.0 Å beyond the interface. The guest wasn't tried on the sites of the SiO2 or inside that, where it may lie lower. An optimiser of ours then relaxed on r²SCAN's forces the forms that might be lowest, and the forms and saddles of the lowest routes, aiming at 0.03 eV/Å, on 6 k-points and with a Gaussian smearing of 0.25 eV. Those runs had no spin. It passed by those of the host's hops that the potential, corrected by the case's DFT results, put about 0.3 eV or more under their route's top. For some lesser hop it found only a path that stays under the route's top, and no saddle. Hops in which atoms pass from site to site in a ring round the cell were left out. Each relaxed hop was traced from end to end, in steps that move no atom by more than about 1 Å, so a short one may have no points but its ends and its top. No frequencies were calculated. Each energy is a single point on 31 k-points, with a search for lower electronic states, extrapolated from a smearing of 0.15 eV. There the program solves a few k-points and interpolates to the rest, and the search's trials take a coarser mesh. The other methods are such single points on r²SCAN's deciding structures, on 31 k-points, scaled to their own volume of Ir: PBEsol (510 eV, lengths × 0.9959) and RPBE (510 eV, lengths × 1.011). Lengths, charges and moments are r²SCAN's. A route is a chain of hops that carries In on without end, at least partly along the named direction, and its migration barrier is its highest point over that defect's lowest form. A guest and its vacancy or extra atom travel together, within about half the cell's width, so routes on which they part are left out. Each activation energy counts from the lowest state in its own cell, so where the interface binds the mover it can have a higher one than the crystal and still carry more. An activation energy adds the cost of forming that defect from the lowest state of In in the same cell, with the host's atoms taken from or given to the perfect crystal.", "known_errors": "In random cases without a gap, a second search, twice as hard and on another potential, changed the easiest direction's value by 0.03 eV on average (2% of the mean value), and by over 0.1 eV in 4 of 32, and the other direction's by 0.02 eV on average (1% of the mean value), and by over 0.1 eV in 3 of 32. In tests, mostly of metals' grain boundaries, a new search in a cell of about twice the area changed the easiest direction's value by 0.15 eV on average (8% of the mean value), and by over 0.1 eV in 7 of 12, and the other direction's by 0.13 eV on average (6% of the mean value), and by over 0.1 eV in 3 of 11. One ordered boundary or interface at 0 K isn't a real one, which is more disordered and has many routes.", "lab_check": "This sort missed its lab check, of activation energies along wires' interfaces. Differences between liners or caps were off by 0.39 eV, or 128% of their measured size. Real liners and caps are often amorphous, and ours are crystals.", "clean_interface": {"method": "r²SCAN", "surface_cells_of_wire_and_partner": [13, 4], "angle_between_their_shortest_lattice_vectors_deg": 13.9, "wire_strain_percent": 0, "partner_principal_strains_percent": [-0.4, -0.4], "wire_thickness_A": 12.7, "partner_thickness_A": 11.1, "wire_atoms_in_a_full_layer": 13, "wire_atoms_added_at_the_interface": 0, "wires_outer_layers": [{"atoms": 13, "spacing_from_the_partners_first_layer_A": 1.86}], "pairs_across_the_interface": {"Ir-O": {"shortest_A": 1.94, "within_2.48_A": {"pairs_per_nm2": 14.4, "mean_A": 2.1}}, "Ir-Si": {"shortest_A": 3.01, "within_3.02_A": {"pairs_per_nm2": 1.2, "mean_A": 3.01}}}, "work_of_parting_one_layer_within_the_wire_J_m2": 5.17, "partner": "Every layer of it has distorted, by 0.25 to 0.74 Å.", "found_by": "learned potentials' searches over translations and the number of the wire's atoms, with the lowest forms relaxed in r²SCAN. The orientation and termination were chosen, and the interface was kept sharp."}, "doubts": ["Some of these results are doubtful; see the notes after them."], "in_the_perfect_crystal": [{"defect": "In on a site", "searched": {"PET-MAD": {"starts": 5, "forms": 1}, "r²SCAN": {"forms": 1}}, "forms": [{"form": "A", "In": {"neighbours_A": {"Ir": [2.77, 2.77, 2.77, 2.77, 2.77, 2.77, 2.77, 2.77, 2.77, 2.77, 2.77, 2.77]}, "next_atom_beyond_those_A": 3.83, "Voronoi_volume_A3": 15.0, "from_the_nearest_Ir_site_A": 0.0, "Bader_charge_e": 1.04}, "over_the_lowest_form_eV": {"r²SCAN": 0.0}}], "lowest_form_over_the_lowest_state_of_In_here_eV": {"r²SCAN": 0.0, "PBEsol": 0.0, "RPBE": 0.0}}, {"defect": "In in place of Ir, with one Ir vacancy", "searched": {"PET-MAD": {"starts": 20, "forms": 4, "paths": 8}, "r²SCAN": {"forms": 2, "paths": 2}}, "forms": [{"form": "A", "In": {"neighbours_A": {"Ir": [2.7, 2.7, 2.7, 2.7, 2.76, 2.76, 2.85, 2.85, 2.85, 2.85, 2.93]}, "next_atom_beyond_those_A": 3.66, "Voronoi_volume_A3": 16.6, "from_the_nearest_Ir_site_A": 0.2, "Bader_charge_e": 1.0}, "emptiest_Ir_site_before_it_was_emptied": {"neighbours_A": {"Ir": [2.72, 2.72, 2.72, 2.72, 2.72, 2.72, 2.72, 2.72, 2.72, 2.72, 2.72, 2.72]}, "next_atom_beyond_those_A": 3.84, "Voronoi_volume_A3": 14.2}, "nearest_atom_to_that_site_now_A": 2.52, "In_to_that_A": 2.52, "over_the_lowest_form_eV": {"r²SCAN": 0.0}}, {"form": "B", "In": {"neighbours_A": {"Ir": [2.76, 2.76, 2.76, 2.76, 2.76, 2.77, 2.77, 2.77, 2.77, 2.78, 2.78, 2.79]}, "next_atom_beyond_those_A": 3.83, "Voronoi_volume_A3": 15.0, "from_the_nearest_Ir_site_A": 0.01, "Bader_charge_e": 1.03}, "emptiest_Ir_site_before_it_was_emptied": {"neighbours_A": {"Ir": [2.72, 2.72, 2.72, 2.72, 2.72, 2.72, 2.72, 2.72, 2.72, 2.72, 2.72, 2.72]}, "next_atom_beyond_those_A": 3.84, "Voronoi_volume_A3": 14.2}, "nearest_atom_to_that_site_now_A": 2.64, "In_to_that_A": 4.7, "over_the_lowest_form_eV": {"r²SCAN": 0.36}}], "lowest_form_over_the_lowest_state_of_In_here_eV": {"r²SCAN": 1.32, "PBEsol": 1.52, "RPBE": 1.21}, "main_hops": [{"hop": 1, "between_forms": ["A", "A"], "atoms_that_move_A": [["In", 2.31]], "In_at_the_top": {"neighbours_A": {"Ir": [2.52, 2.52, 2.52, 2.52]}, "next_atom_beyond_those_A": 3.02, "Voronoi_volume_A3": 18.5, "Bader_charge_e": 0.99}, "top_over_its_two_ends_eV": {"r²SCAN": [0.8, 0.8]}, "top_over_the_lowest_form_eV": {"r²SCAN": 0.8}}, {"hop": 2, "between_forms": ["A", "B"], "atoms_that_move_A": [["Ir", 2.6]], "Ir_at_the_top": {"neighbours_A": {"Ir": [2.49, 2.49, 2.49, 2.5]}, "next_atom_beyond_those_A": 2.9, "Voronoi_volume_A3": 17.8, "Bader_charge_e": 0.06}, "top_over_its_two_ends_eV": {"r²SCAN": [2.62, 2.27]}, "top_over_the_lowest_form_eV": {"r²SCAN": 2.62}}], "lowest_route_in_any_direction": {"hops_in_a_repeat": 7, "repeat_A": 2.72, "highest_hop": 2, "migration_barrier_eV": {"r²SCAN": 2.62, "PBEsol": 2.76, "RPBE": 2.46}}}, {"defect": "In as an interstitial, or on a site beside an interstitial Ir atom", "not_calculated": "The learned potential put this defect's forms, and any routes that it found, over 1 eV above another's."}], "at_the_interface": [{"defect": "In on a site", "searched": {"PET-MAD": {"starts": 42, "forms": 26}, "r²SCAN": {"forms": 7}}, "forms": [{"form": "A", "In": {"height_A": -0.43, "neighbours_A": {"O": [2.74, 2.79, 3.14, 3.18, 3.24], "Ir": [2.76, 2.77, 2.8, 2.8, 2.81, 2.87, 3.06, 3.07, 3.13], "Si": [3.19]}, "next_atom_beyond_those_A": 3.65, "Voronoi_volume_A3": 17.1, "from_the_nearest_Ir_site_A": 0.56, "Bader_charge_e": 1.06}, "over_the_lowest_form_eV": {"r²SCAN": 0.0}}, {"form": "B", "In": {"height_A": -0.11, "neighbours_A": {"O": [2.16, 2.25]}, "next_atom_beyond_those_A": 2.61, "Voronoi_volume_A3": 15.3, "from_the_nearest_Ir_site_A": 0.88, "Bader_charge_e": 1.47}, "over_the_lowest_form_eV": {"r²SCAN": 0.06}}, {"form": "C", "In": {"height_A": -0.27, "neighbours_A": {"O": [2.14, 2.16]}, "next_atom_beyond_those_A": 2.76, "Voronoi_volume_A3": 15.7, "from_the_nearest_Ir_site_A": 0.4, "Bader_charge_e": 1.37}, "over_the_lowest_form_eV": {"r²SCAN": 0.07}}]}, {"defect": "In in place of Ir, with one Ir vacancy", "searched": {"PET-MAD": {"starts": 292, "forms": 287, "paths": 393}, "r²SCAN": {"forms": 31, "paths": 15, "further_tops_looked_at": 22}}, "forms": [{"form": "A", "In": {"height_A": -0.32, "neighbours_A": {"O": [2.11, 2.23]}, "next_atom_beyond_those_A": 2.74, "Voronoi_volume_A3": 15.6, "from_the_nearest_Ir_site_A": 0.69, "Bader_charge_e": 1.42}, "emptiest_Ir_site_before_it_was_emptied": {"height_A": -1.0, "neighbours_A": {"O": [2.06]}, "next_atom_beyond_those_A": 2.62, "Voronoi_volume_A3": 13.9}, "nearest_atom_to_that_site_now_A": 2.03, "In_to_that_A": 2.67, "over_the_lowest_form_eV": {"r²SCAN": 0.0}}, {"form": "B", "In": {"height_A": 0.15, "neighbours_A": {"O": [2.26, 2.28, 2.29, 2.34]}, "next_atom_beyond_those_A": 2.72, "Voronoi_volume_A3": 15.1, "from_the_nearest_Ir_site_A": 1.17, "Bader_charge_e": 1.58}, "emptiest_Ir_site_before_it_was_emptied": {"height_A": -0.98, "neighbours_A": {"O": [2.3, 2.79], "Ir": [2.63, 2.64, 2.66, 2.68, 2.72, 2.72, 2.72, 2.74, 2.76]}, "next_atom_beyond_those_A": 3.38, "Voronoi_volume_A3": 14.3}, "nearest_atom_to_that_site_now_A": 2.36, "In_to_that_A": 2.96, "host_atoms_well_off_their_sites": 1, "over_the_lowest_form_eV": {"r²SCAN": 0.08}}, {"form": "C", "In": {"height_A": -0.31, "neighbours_A": {"O": [2.46, 2.53, 3.04], "Ir": [2.72, 2.82, 2.84, 2.91, 2.94], "Si": [3.07]}, "next_atom_beyond_those_A": 3.13, "Voronoi_volume_A3": 17.7, "from_the_nearest_Ir_site_A": 0.71, "Bader_charge_e": 1.16}, "emptiest_Ir_site_before_it_was_emptied": {"height_A": -0.96, "neighbours_A": {"O": [2.18]}, "next_atom_beyond_those_A": 2.65, "Voronoi_volume_A3": 14.3}, "nearest_atom_to_that_site_now_A": 2.44, "In_to_that_A": 2.57, "over_the_lowest_form_eV": {"r²SCAN": 0.09}}, {"form": "D", "In": {"height_A": -0.32, "neighbours_A": {"O": [2.02, 2.31]}, "next_atom_beyond_those_A": 2.76, "Voronoi_volume_A3": 16.9, "from_the_nearest_Ir_site_A": 0.4, "Bader_charge_e": 1.33}, "emptiest_Ir_site_before_it_was_emptied": {"height_A": -0.96, "neighbours_A": {"O": [2.18]}, "next_atom_beyond_those_A": 2.65, "Voronoi_volume_A3": 14.3}, "nearest_atom_to_that_site_now_A": 2.55, "In_to_that_A": 2.55, "over_the_lowest_form_eV": {"r²SCAN": 0.35}}, {"form": "E", "In": {"height_A": -0.52, "neighbours_A": {"O": [2.07]}, "next_atom_beyond_those_A": 2.69, "Voronoi_volume_A3": 17.1, "from_the_nearest_Ir_site_A": 0.48, "Bader_charge_e": 1.24}, "emptiest_Ir_site_before_it_was_emptied": {"height_A": -0.67, "neighbours_A": {"O": [2.12, 2.17]}, "next_atom_beyond_those_A": 2.66, "Voronoi_volume_A3": 13.6}, "nearest_atom_to_that_site_now_A": 2.24, "In_to_that_A": 2.47, "over_the_lowest_form_eV": {"r²SCAN": 1.16}}, {"form": "F", "In": {"height_A": -0.58, "neighbours_A": {"O": [2.31, 2.53], "Ir": [2.74, 2.76, 2.77, 2.78, 2.81, 2.81, 3.0, 3.0]}, "next_atom_beyond_those_A": 3.16, "Voronoi_volume_A3": 16.4, "from_the_nearest_Ir_site_A": 0.4, "Bader_charge_e": 1.21}, "emptiest_Ir_site_before_it_was_emptied": {"height_A": -3.17, "neighbours_A": {"Ir": [2.66, 2.67, 2.67, 2.67, 2.68, 2.71, 2.71, 2.72, 2.72, 2.73, 2.75, 2.76]}, "next_atom_beyond_those_A": 3.79, "Voronoi_volume_A3": 14.0}, "nearest_atom_to_that_site_now_A": 2.57, "In_to_that_A": 3.04, "over_the_lowest_form_eV": {"r²SCAN": 1.41}}, {"form": "G", "In": {"height_A": -0.59, "neighbours_A": {"O": [2.28, 2.53], "Ir": [2.73, 2.76, 2.78, 2.81, 2.81, 2.82, 2.98]}, "next_atom_beyond_those_A": 3.06, "Voronoi_volume_A3": 16.5, "from_the_nearest_Ir_site_A": 0.39, "Bader_charge_e": 1.21}, "emptiest_Ir_site_before_it_was_emptied": {"height_A": -3.16, "neighbours_A": {"Ir": [2.65, 2.66, 2.67, 2.69, 2.69, 2.7, 2.7, 2.71, 2.72, 2.72, 2.73, 2.76]}, "next_atom_beyond_those_A": 3.81, "Voronoi_volume_A3": 13.9}, "nearest_atom_to_that_site_now_A": 2.61, "In_to_that_A": 3.01, "over_the_lowest_form_eV": {"r²SCAN": 1.56}}], "main_hops": [{"hop": 1, "between_forms": ["E", "D"], "atoms_that_move_A": [["In", 2.3]], "In_at_the_top": {"height_A": -0.45, "neighbours_A": {"O": [2.03]}, "next_atom_beyond_those_A": 2.55, "Voronoi_volume_A3": 19.1, "Bader_charge_e": 1.23}, "top_over_its_two_ends_eV": {"r²SCAN": [0.1, 0.92]}, "top_over_the_lowest_form_eV": {"r²SCAN": 1.27}}, {"hop": 2, "between_forms": ["one that isn't listed", "one that isn't listed"], "atoms_that_move_A": [["Ir", 2.67]], "Ir_at_the_top": {"height_A": -1.72, "neighbours_A": {"Ir": [2.42, 2.5, 2.57, 2.65, 2.9, 3.06], "In": [2.71]}, "next_atom_beyond_those_A": 3.13, "Voronoi_volume_A3": 17.9, "Bader_charge_e": -0.07}, "top_over_the_lowest_form_eV": {"r²SCAN": 2.66}}, {"hop": 3, "between_forms": ["G", "F"], "atoms_that_move_A": [["Ir", 2.68]], "Ir_at_the_top": {"height_A": -2.41, "neighbours_A": {"Ir": [2.42, 2.55, 2.6, 2.62, 2.78, 3.0], "In": [2.89]}, "next_atom_beyond_those_A": 3.28, "Voronoi_volume_A3": 18.5, "Bader_charge_e": -0.0}, "top_over_its_two_ends_eV": {"r²SCAN": [1.12, 1.26]}, "top_over_the_lowest_form_eV": {"r²SCAN": 2.68}}], "lowest_route_along_[-101]": {"hops_in_a_repeat": 22, "repeat_A": {"[-101]": 6.8, "[1-21]": 7.06}, "highest_hop": 3, "migration_barrier_eV": {"r²SCAN": 2.68, "PBEsol": 3.02, "RPBE": 2.73}}, "lowest_route_along_[1-21]": {"hops_in_a_repeat": 22, "repeat_A": {"[-101]": 6.8, "[1-21]": 7.06}, "highest_hop": 3, "migration_barrier_eV": {"r²SCAN": 2.68, "PBEsol": 3.02, "RPBE": 2.73}}}, {"defect": "In as an interstitial, or on a site beside an interstitial Ir atom", "searched": {"PET-MAD": {"starts": 311, "forms": 98, "paths": 97}, "r²SCAN": {"forms": 7, "paths": 5, "further_tops_looked_at": 5}}, "forms": [{"form": "A", "In": {"height_A": 1.34, "neighbours_A": {"O": [2.11, 2.17, 2.29, 2.38, 2.46], "Ir": [2.54]}, "next_atom_beyond_those_A": 2.83, "Voronoi_volume_A3": 12.9, "from_the_nearest_Ir_site_A": 2.4, "Bader_charge_e": 1.67}, "host_atoms_well_off_their_sites": 1, "over_the_lowest_form_eV": {"r²SCAN": 0.0}}, {"form": "B", "In": {"height_A": 1.36, "neighbours_A": {"O": [2.11, 2.16, 2.24, 2.43, 2.45], "Ir": [2.56]}, "next_atom_beyond_those_A": 2.86, "Voronoi_volume_A3": 13.4, "from_the_nearest_Ir_site_A": 2.44, "Bader_charge_e": 1.69}, "over_the_lowest_form_eV": {"r²SCAN": 0.07}}, {"form": "C", "In": {"height_A": 1.29, "neighbours_A": {"O": [2.14, 2.15, 2.23, 2.37], "Ir": [2.56]}, "next_atom_beyond_those_A": 2.87, "Voronoi_volume_A3": 13.4, "from_the_nearest_Ir_site_A": 2.51, "Bader_charge_e": 1.62}, "host_atoms_well_off_their_sites": 3, "over_the_lowest_form_eV": {"r²SCAN": 0.61}}], "lowest_form_over_the_lowest_state_of_In_here_eV": {"r²SCAN": 0.0, "PBEsol": 0.34, "RPBE": 0.38}, "main_hops": [{"hop": 1, "between_forms": ["C", "B"], "atoms_that_move_A": [["In", 3.97], ["O", 1.3], ["O", 0.91], ["O", 0.87], ["O", 0.82]], "In_at_the_top": {"height_A": 1.07, "neighbours_A": {"O": [2.15, 2.25, 2.27, 2.34], "Ir": [2.46]}, "next_atom_beyond_those_A": 2.79, "Voronoi_volume_A3": 13.7, "Bader_charge_e": 1.51}, "top_over_its_two_ends_eV": {"r²SCAN": [1.11, 1.65]}, "top_over_the_lowest_form_eV": {"r²SCAN": 1.72}}], "lowest_route_along_[-101]": {"highest_hop": 1, "migration_barrier_eV": {"r²SCAN": 1.72, "PBEsol": 1.55, "RPBE": 1.47}}, "lowest_route_along_[1-21]": {"highest_hop": 1, "migration_barrier_eV": {"r²SCAN": 1.72, "PBEsol": 1.55, "RPBE": 1.47}}}], "result": {"in the perfect crystal": {"carried_in_r²SCAN_by": "In in place of Ir, with one Ir vacancy", "activation_energy_eV": {"r²SCAN": 3.94, "PBEsol": 4.28, "RPBE": 3.67}}, "along [-101]": {"carried_in_r²SCAN_by": "In as an interstitial, or on a site beside an interstitial Ir atom", "activation_energy_eV": {"r²SCAN": 1.72, "PBEsol": 1.89, "RPBE": 1.85}}, "along [1-21]": {"carried_in_r²SCAN_by": "In as an interstitial, or on a site beside an interstitial Ir atom", "activation_energy_eV": {"r²SCAN": 1.72, "PBEsol": 1.89, "RPBE": 1.85}}, "segregation_energy_eV_negative_if_bound": {"r²SCAN": -1.99, "PBEsol": -2.07, "RPBE": -1.83}, "easiest_top_over_the_lowest_state_in_the_perfect_crystal_eV": {"r²SCAN": -0.27, "PBEsol": -0.18, "RPBE": 0.02}, "easiest_direction_less_the_perfect_crystal_eV": {"r²SCAN": -2.22, "PBEsol": -2.39, "RPBE": -1.82}, "agreement": "The methods agree on the sign. In r²SCAN, PBEsol and RPBE the activation energy is lower along the interface. They span 0.57 eV, or 24% of the largest.", "with_the_segregation_energy_counted": {"about": "That difference plus the segregation energy is the change in the activation energy of the flux of In, while it's dilute and in equilibrium with the perfect crystal. A strongly bound one soon fills its sites, and then gains less.", "easiest_direction_less_the_perfect_crystal_eV": {"r²SCAN": -4.21, "PBEsol": -4.46, "RPBE": -3.65}, "agreement": "The methods agree on the sign. In r²SCAN, PBEsol and RPBE that flux has a lower activation energy along the interface. They span 0.81 eV, or 18% of the largest."}, "log10_rates": {"about": "The common logarithm of (kT/h) exp(−E/kT), per second, with that activation energy as E. The prefactor is assumed, and entropies and correlation are left out, so it may be off by a few powers of ten.", "at_100_C": {"easiest direction": {"r²SCAN": -10.3, "PBEsol": -12.6, "RPBE": -12.1, "spread": 2.3}, "perfect crystal": {"r²SCAN": -40.3, "PBEsol": -44.9, "RPBE": -36.7, "spread": 8.2}}, "at_400_C": {"easiest direction": {"r²SCAN": 0.3, "PBEsol": -1.0, "RPBE": -0.7, "spread": 1.3}, "perfect crystal": {"r²SCAN": -16.4, "PBEsol": -18.9, "RPBE": -14.3, "spread": 4.6}}}}, "structures": {"of": "In as an interstitial, or on a site beside an interstitial Ir atom, at the interface, relaxed in r²SCAN", "cell_A": [[9.5154, 2.3545, 0.0], [-6.7967, 7.0634, 0.0], [0.8996, 0.0481, 23.8872]], "interface_at_z_A": 11.94, "symbols": "Si Si Si Si O O O O O O O O Ir Ir Ir Ir Ir Ir Ir Ir Ir Ir Ir Ir Ir O O O O O O O O Si Si Si Si O O O O O O O O Si Si Si Si O O O O O O O O Si Si Si Si O O O O O O O O Si Si Si Si O O O O O O O O Ir Ir Ir Ir Ir Ir Ir Ir Ir Ir Ir Ir Ir Ir Ir Ir Ir Ir Ir Ir Ir Ir Ir Ir Ir Ir Ir Ir Ir Ir Ir Ir Ir Ir Ir Ir Ir Ir Ir Ir Ir Ir Ir Ir Ir Ir Ir Ir Ir Ir Ir Ir Ir Ir Ir Ir Ir Ir Ir Ir Ir Ir Ir Ir Ir In", "lowest_form_A": [[6.92, 3.02, 21.11], [3.66, 5.94, 20.97], [1.98, 1.24, 21.06], [-1.11, 5.53, 21.12], [6.95, 1.86, 22.28], [3.87, 4.54, 21.79], [-5.1, 6.9, 21.82], [-1.07, 4.18, 21.99], [-1.36, 6.79, 22.16], [1.69, 2.42, 22.22], [2.85, 6.95, 21.95], [6.92, 4.42, 21.89], [-5.23, 6.78, 23.82], [-0.68, 2.0, 0.01], [-2.09, 4.31, 0.05], [-2.53, 6.75, 23.87], [1.99, 2.03, 0.01], [0.62, 4.4, 0.06], [-0.79, 6.67, 0.04], [4.71, 2.02, 0.02], [4.2, 4.46, 23.78], [2.86, 6.81, 23.87], [7.37, 2.01, 0.01], [6.94, 4.45, 23.86], [4.71, 6.74, 0.04], [-2.03, 7.52, 13.05], [2.18, 5.23, 13.05], [0.34, 0.08, 12.59], [6.67, 5.44, 13.26], [0.73, 7.48, 13.03], [3.39, 2.71, 13.15], [5.42, 7.79, 12.88], [0.14, 2.69, 13.0], [1.19, 6.22, 13.89], [4.46, 1.74, 13.93], [6.04, 6.77, 13.94], [0.09, 1.26, 13.74], [5.67, 2.86, 14.29], [2.11, 6.72, 15.15], [1.36, 1.14, 14.69], [-2.63, 5.2, 15.03], [-0.03, 5.34, 14.5], [3.88, 1.41, 15.4], [4.68, 6.11, 14.79], [8.29, 3.22, 14.59], [6.91, 3.03, 15.39], [3.42, 6.15, 15.87], [2.37, 1.21, 15.91], [-1.14, 5.21, 15.65], [6.88, 1.73, 16.33], [3.24, 4.6, 16.3], [-4.47, 6.85, 16.63], [-1.02, 3.82, 16.47], [-1.07, 6.44, 16.66], [1.93, 2.4, 16.9], [3.7, 7.06, 17.14], [6.64, 4.32, 16.34], [-0.48, 7.72, 17.42], [2.51, 3.76, 17.52], [4.08, 8.51, 17.7], [7.44, 5.33, 17.35], [-1.7, 8.3, 18.3], [1.29, 4.64, 18.11], [2.77, 9.39, 17.99], [6.35, 6.24, 18.12], [0.76, 7.23, 18.33], [3.6, 3.38, 18.64], [-4.56, 5.98, 19.03], [-1.22, 2.2, 18.46], [1.26, 5.91, 19.12], [4.42, 2.21, 19.4], [-3.55, 4.78, 19.43], [9.15, 3.39, 19.14], [5.63, 2.9, 20.19], [2.8, 6.01, 19.61], [0.96, 1.6, 19.85], [-2.22, 5.48, 19.97], [0.32, 5.7, 20.4], [3.46, 1.41, 20.43], [5.19, 6.32, 20.58], [8.23, 2.68, 20.24], [-4.83, 5.97, 2.13], [0.61, 1.24, 2.19], [-0.75, 3.59, 2.2], [-2.12, 5.93, 2.2], [3.32, 1.25, 2.13], [1.99, 3.61, 2.18], [0.61, 5.97, 2.13], [-0.76, 8.31, 2.22], [4.67, 3.62, 2.11], [3.31, 5.96, 2.15], [1.97, 8.32, 2.11], [7.41, 3.61, 2.12], [6.02, 5.94, 2.17], [-3.5, 5.18, 4.38], [-4.86, 7.51, 4.37], [0.59, 2.81, 4.4], [-0.78, 5.16, 4.37], [-2.13, 7.52, 4.4], [3.3, 2.8, 4.36], [1.94, 5.17, 4.38], [0.58, 7.52, 4.36], [6.02, 2.81, 4.38], [4.65, 5.16, 4.38], [3.3, 7.51, 4.39], [8.74, 2.81, 4.36], [-2.14, 2.81, 4.36], [-2.15, 4.38, 6.58], [-3.51, 6.74, 6.61], [1.93, 2.03, 6.62], [0.56, 4.38, 6.61], [-0.79, 6.74, 6.59], [4.64, 2.03, 6.58], [3.28, 4.38, 6.6], [1.91, 6.74, 6.59], [7.35, 2.04, 6.6], [5.99, 4.38, 6.57], [4.64, 6.74, 6.6], [-6.24, 6.74, 6.58], [-0.8, 2.04, 6.62], [-0.82, 3.59, 8.85], [-2.17, 5.96, 8.83], [3.26, 1.22, 8.87], [1.89, 3.59, 8.87], [0.54, 5.95, 8.82], [-0.82, 8.29, 8.85], [4.61, 3.56, 8.76], [3.23, 5.96, 8.78], [1.88, 8.3, 8.78], [7.35, 3.62, 8.83], [6.01, 5.98, 8.78], [-4.9, 5.96, 8.77], [0.54, 1.26, 8.79], [0.47, 2.83, 11.04], [-0.84, 5.16, 10.96], [-2.15, 7.52, 11.04], [3.26, 2.78, 11.02], [1.91, 5.16, 11.01], [0.55, 7.52, 11.03], [5.98, 2.84, 10.93], [4.61, 5.16, 10.82], [3.25, 7.49, 10.89], [8.67, 2.81, 10.93], [-2.27, 2.86, 11.11], [-3.58, 5.2, 10.96], [1.83, 0.48, 10.96], [4.36, 4.58, 13.29]], "top_of_the_easiest_route_A": [[6.92, 3.02, 21.11], [3.66, 5.94, 20.97], [1.98, 1.24, 21.06], [-1.11, 5.53, 21.12], [6.95, 1.86, 22.28], [3.87, 4.54, 21.79], [-5.1, 6.9, 21.82], [-1.07, 4.18, 21.99], [-1.36, 6.79, 22.16], [1.69, 2.42, 22.22], [2.85, 6.95, 21.95], [6.92, 4.42, 21.89], [-5.23, 6.78, 23.82], [-0.68, 2.0, 0.01], [-2.09, 4.31, 0.05], [-2.53, 6.75, 23.87], [1.99, 2.03, 0.01], [0.62, 4.4, 0.06], [-0.79, 6.67, 0.04], [4.71, 2.02, 0.02], [4.2, 4.46, 23.78], [2.86, 6.81, 23.87], [7.37, 2.01, 0.01], [6.94, 4.45, 23.86], [4.71, 6.74, 0.04], [-1.93, 7.72, 13.08], [1.97, 5.12, 12.99], [-0.3, 0.33, 12.97], [5.2, 5.19, 12.96], [0.73, 7.43, 13.0], [3.38, 2.84, 12.99], [4.72, 7.74, 12.74], [-1.56, 2.66, 13.17], [0.95, 6.06, 13.83], [4.33, 1.91, 13.92], [5.23, 6.57, 13.8], [-0.87, 1.48, 13.97], [5.3, 2.8, 14.81], [1.63, 6.43, 15.26], [0.64, 1.84, 14.75], [-2.97, 4.89, 14.47], [-0.4, 5.23, 14.22], [3.14, 1.26, 14.91], [4.26, 6.28, 15.03], [7.89, 3.12, 15.17], [6.49, 2.86, 15.88], [3.01, 6.03, 15.98], [1.78, 1.25, 15.82], [-1.59, 5.01, 15.29], [6.59, 1.45, 16.59], [2.95, 4.5, 16.48], [-5.22, 6.78, 16.18], [-1.44, 3.64, 16.17], [-1.55, 6.24, 16.39], [1.83, 2.18, 17.09], [3.23, 7.0, 17.26], [6.3, 4.1, 16.9], [-0.79, 7.26, 17.4], [2.45, 3.54, 17.68], [3.78, 8.46, 17.58], [7.28, 5.29, 17.41], [-1.87, 7.86, 18.45], [1.24, 4.21, 18.49], [2.59, 9.41, 18.05], [6.31, 6.33, 18.13], [0.5, 6.64, 18.13], [3.7, 3.14, 18.59], [-4.57, 6.07, 18.7], [-1.15, 2.37, 18.47], [1.22, 5.67, 19.19], [4.46, 1.99, 19.43], [-3.61, 4.93, 19.36], [9.14, 3.5, 19.16], [5.71, 2.73, 20.11], [2.75, 5.91, 19.62], [1.02, 1.6, 19.81], [-2.25, 5.53, 19.98], [0.35, 5.73, 20.52], [3.5, 1.36, 20.56], [5.12, 6.49, 20.51], [8.28, 2.8, 20.3], [-4.8, 5.97, 2.13], [0.65, 1.23, 2.19], [-0.71, 3.59, 2.19], [-2.09, 5.93, 2.2], [3.36, 1.25, 2.13], [2.03, 3.61, 2.18], [0.64, 5.97, 2.12], [-0.71, 8.3, 2.22], [4.71, 3.61, 2.12], [3.35, 5.95, 2.14], [2.01, 8.32, 2.11], [7.45, 3.61, 2.11], [6.07, 5.94, 2.16], [-3.41, 5.16, 4.38], [-4.78, 7.5, 4.36], [0.68, 2.8, 4.38], [-0.69, 5.15, 4.36], [-2.04, 7.51, 4.39], [3.39, 2.8, 4.35], [2.04, 5.16, 4.37], [0.68, 7.51, 4.37], [6.11, 2.8, 4.37], [4.74, 5.14, 4.37], [3.39, 7.49, 4.38], [8.83, 2.8, 4.36], [-2.06, 2.8, 4.35], [-2.03, 4.37, 6.59], [-3.38, 6.72, 6.6], [2.05, 2.02, 6.58], [0.69, 4.38, 6.59], [-0.66, 6.73, 6.6], [4.78, 2.02, 6.57], [3.41, 4.37, 6.6], [2.04, 6.72, 6.6], [7.48, 2.02, 6.6], [6.13, 4.38, 6.58], [4.77, 6.71, 6.57], [-6.11, 6.71, 6.58], [-0.68, 2.02, 6.58], [-0.66, 3.58, 8.77], [-2.01, 5.95, 8.84], [3.5, 1.27, 8.74], [2.09, 3.6, 8.8], [0.72, 5.94, 8.82], [-0.62, 8.27, 8.85], [4.81, 3.6, 8.8], [3.44, 5.92, 8.87], [2.08, 8.26, 8.85], [7.52, 3.58, 8.81], [6.18, 5.93, 8.84], [-4.74, 5.9, 8.72], [0.69, 1.24, 8.73], [0.73, 2.82, 10.89], [-0.65, 5.12, 10.94], [-1.98, 7.53, 11.05], [3.48, 2.84, 10.94], [2.07, 5.13, 11.02], [0.73, 7.5, 11.03], [6.2, 2.81, 10.93], [4.89, 5.14, 11.01], [3.52, 7.53, 10.97], [8.91, 2.78, 10.96], [-1.91, 2.78, 11.09], [-3.36, 5.21, 10.98], [2.13, 0.44, 10.72], [1.77, 1.26, 13.01]]}, "notes_on_the_results": {"doubts": ["For In in place of Ir, with one Ir vacancy, at the interface: in this narrow cell it can travel through its periodic image, by a closed row of displaced atoms or by leaving a part of itself behind, which is no lone defect's route. Such forms, and the hops whose proposed paths do so, were set aside. ", "For In as an interstitial, or on a site beside an interstitial Ir atom, at the interface: the host can rebuild around it into a structure that is 0.18 eV lower in r²SCAN, at the relaxations' settings. That was set aside, so its forms here are only metastable, and a route through rebuilt ones might have a lower top.", "For In as an interstitial, or on a site beside an interstitial Ir atom, at the interface: its highest hop along [-101] moves 5 atoms at once, by 7.9 Å in all, in a cell only 9.8 Å wide, so its barrier may depend on that width.", "For In as an interstitial, or on a site beside an interstitial Ir atom, at the interface: its highest hop along [1-21] moves 5 atoms at once, by 7.9 Å in all, in a cell only 9.8 Å wide, so its barrier may depend on that width."]}, "run_times": ["search for forms and paths on the learned potential PET-MAD, 33 runs (107 to 147 atoms): 2 to 2,701 s each on 8 vCPUs (AMD EPYC, Intel Xeon).", "search for forms and paths on the learned potential PET-MAD, 3 runs (145 to 147 atoms): 2,500 to 6,852 s each on 16 vCPUs (AMD EPYC, Intel Xeon).", "force constants on the learned potential PET-MAD, from which DFT's optimiser starts, 28 runs (145 to 147 atoms): 48 to 287 s each on 8 vCPUs (AMD EPYC, Intel Xeon).", "r²SCAN relaxations of forms, paths and saddles in the DFT code, 36 runs (145 to 147 atoms): 12 to 516 s each on one H100.", "r²SCAN single point, with a search for lower electronic states, in the DFT code, 22 runs (107 to 147 atoms): 40 to 64 s each on one H100.", "PBEsol stresses of the perfect crystal, for its lattice, in the DFT code (1 atoms): 5 s on 16 vCPUs (AMD EPYC).", "PBEsol single point, with a search for lower electronic states, in the DFT code, 9 runs (107 to 147 atoms): 23 to 31 s each on one H100.", "RPBE stresses of the perfect crystal, for its lattice, in the DFT code (1 atoms): 5 s on 16 vCPUs (AMD EPYC).", "RPBE single point, with a search for lower electronic states, in the DFT code, 9 runs (107 to 147 atoms): 25 to 47 s each on one H100.", "r²SCAN single point, with a search for lower electronic states, in the DFT code, 2 runs (108 to 146 atoms): 48 to 49 s each on one H200.", "PBEsol single point, with a search for lower electronic states, in the DFT code, 2 runs (108 to 146 atoms): 22 s each on one H200.", "RPBE single point, with a search for lower electronic states, in the DFT code, 2 runs (108 to 146 atoms): 22 to 29 s each on one H200.", "r²SCAN relaxations of forms, paths and saddles in the DFT code, 5 runs (107 to 108 atoms): 326 to 995 s each on 8 vCPUs (AMD EPYC 9755)."]}